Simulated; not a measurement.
{"formula": "AgV3O8", "space_group": "P-3m1", "property": "relaxed structure and formation energy", "method": {"name": "r²SCAN", "program": "dft", "known_error": "On oxides and halides in our tests, it missed measured formation enthalpies by 0.07 eV per atom and volumes by 1% on average. Its competing phases and elements may have used any of our builds. Put on one zero, their energies agreed within 0.13 meV per atom in nine of ten, but about one magnetic run in fifty ended in another state."}, "notes": ["A learned potential took the relaxation's first steps, and DFT finished it. No distortion of lower symmetry was looked for, except any that an order of spins or orbitals brings, so the crystal may be unstable against one.", "The hull is built from a list of measured and predicted phases of these elements, in the same method. Most of those were relaxed by a learned potential and then loosely by DFT, which in a few left the potential's cell as it was.", "In our tests the cohesive energies of 22 transition metals missed by 0.4 eV per atom on average, and a compound carries its elements' errors in proportion.", "A label such as V1 counts that element's sites, in the structure's order.", "The formation energy is relative to fcc Ag, bcc V and O₂ molecules.", "r²SCAN puts Cu's and Ag's filled d levels too high, so such a compound's gap is typically 0.8 to 1.5 eV too narrow, and can close."], "structure": {"cell": {"a": 5.457, "c": 6.312}, "sites": [["Ag", "1a", 0, 0, 0], ["V", "1b", 0, 0, 0.5], ["V", "2d", "1/3", "2/3", 0.2367], ["O", "2d", "1/3", "2/3", 0.9819], ["O", "6i", 0.1581, 0.8419, 0.326]], "relaxed_in": "r²SCAN", "before_relaxation": {"source": "a calculated one from the Alexandria database", "space_group": "P-3m1", "cell": {"a": 5.564, "c": 6.496}, "sites": [["Ag", "1a", 0, 0, 0], ["V", "1b", 0, 0, 0.5], ["V", "2d", "1/3", "2/3", 0.2415], ["O", "2d", "1/3", "2/3", 0.9888], ["O", "6i", 0.1578, 0.8422, 0.3283]]}}, "values": {"formation_energy_eV_per_atom": -2.127, "energy_above_hull_meV_per_atom": 102, "cohesive_energy_eV_per_atom": 5.43, "band_gap_eV": 1.0, "gap_is_direct": false, "least_direct_gap_eV": 1.06, "density_g_per_cm3": 3.96, "volume_Å3_per_atom": 13.57, "magnetic_order": "none", "dimensions_of_bonding": 3, "is_polar": false, "nearest_neighbours_Å": {"V–O": 1.61, "Ag–O": 2.54}, "neighbours": {"Ag": "6 O at 2.54 Å", "V1": "6 O at 1.85 Å [VO₆ octahedron]", "V2": "4 O (1 at 1.61 and 3 at 1.75 Å) [VO₄ tetrahedron]", "O1": "1 V at 1.61 Å", "O2": "2 V at 1.75 and 1.85 Å (162° apart) and 1 Ag at 2.54 Å"}, "shortest_distances_of_other_pairs_Å": {"Ag–V": 3.16, "V–V": 3.56}, "lowest_mixture_of_other_formulas": [{"formula": "Ag2V4O11", "space_group": "C2/m", "share_of_atoms": 0.708, "formation_energy_eV_per_atom": -2.115, "structure_is_from": "the Materials Project"}, {"formula": "V2O5", "space_group": "P4/n", "share_of_atoms": 0.292, "formation_energy_eV_per_atom": -2.478, "structure_is_from": "our own calculations"}], "energy_above_that_mixture_meV_per_atom": 94}, "notes_on_the_results": {"notes": ["Through its 6 O, Ag shares faces with 2 V, and corners with 6 V. Through its 6 O, V1 shares faces with 2 Ag, and corners with 6 V (V–O–V 162°). Through its 4 O, V2 shares corners with 3 Ag and 3 V (V–O–V 162°).", "The crystal lies 102 meV per atom above another structure of this formula, one from Alexandria in space group P2_1/m. That structure has a formation energy of −2.230 eV per atom and 12.4 Å³ per atom, and is listed with 24 atoms in its primitive cell. On its own mesh of k-points, that structure's gap is 1.0 eV in r²SCAN (a full calculation, which looks between those k-points, may find it up to 1 eV narrower, or closed).", "The V₂O₅ in the mixture lies 12 meV per atom below a measured form, which is in space group Pmmn (COD 2020756).", "No moments survive from a start with parallel spins.", "The band gap is indirect, from M to Γ. The least direct gap lies at Γ."]}, "run_times": {"relaxation_and_ground_state": ["The learned potential PET-OMat, first guess at the structure, which DFT may not use (12 atoms): 13 s on 4 vCPUs (AMD EPYC).", "r²SCAN single point, 2 runs (12 atoms): 8 s (288 k-points) and 11 s (4×4×4 k-mesh, spin-polarised) on 4 vCPUs.", "r²SCAN relaxation (12 atoms, 135 k-points, 7 steps): 13 s on 4 vCPUs (AMD EPYC).", "r²SCAN single point with band energies, 2 runs (12 atoms, 72 k-points): 7 s (bands at 11 k-points) and 12 s (bands at 78 k-points) on 4 vCPUs (AMD EPYC).", "Together these used 4.3 vCPU-minutes."]}}